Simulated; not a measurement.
{"series": "Ru(tmm)* → Ru(CH2C(CH)CH2)* + H* (tmm is trimethylenemethane, C4H6) on Ru(0001)", "what_changes": "the layer that covers the face", "about": "These values are gathered from the members' own records, and the series may have further members that aren't given here. A pair of members is compared in the methods that have both. The methods disagree on it if two put it in opposite orders, each by more than any stated margin, and it's otherwise too close to tell if one is within that margin. Signs are counted likewise. A percentage is null where the mean size is within the margin. Agreement between methods doesn't show that they're right.", "quantities": [{"quantity": "the top above the reactants, in eV", "methods_and_checks": ["Plane-wave PAW DFT. rev-vdW-DF2 made the structures and vibrations, from starts that learned potentials proposed, and r²SCAN+rVV10, optB88-vdW and RPBE are single points on those structures. optB88-vdW is close kin to rev-vdW-DF2, so their agreement shows little. RPBE has no dispersion, so it binds large fragments too weakly, to the slab and to each other. A star marks what is adsorbed. Energies are electronic, with no zero-point energy unless they say so. PET-MAD ran with D3 dispersion. A covered cell keeps its whole layer, and no barrier to getting through that is counted. Against 15 barriers of small molecules on Ru, Rh, Ir and NiAl, derived from measurements (three are those of functionals that match molecular beams, one of them RPBE), the mean absolute error was 0.41 eV (46% of the mean size) in rev-vdW-DF2, 0.50 (55%) in r²SCAN+rVV10, 0.35 (39%) in optB88-vdW and 0.16 (18%) in RPBE. On average rev-vdW-DF2 put the 7 from the gas 0.56 eV (77%) too low, the 5 splittings on the surface 0.29 eV (31%) too low and the 3 recombinations 0.28 eV (22%) too high. In rev-vdW-DF2, 29 differences between them of over 0.2 eV (0.87 on average) were 58% off, and 86% had the right sign. So rev-vdW-DF2 missed our pass mark (0.2 eV and 25%, with differences under 50% off and 85% right in sign). RPBE met it. Trends between faces are barely tested. No measured case had a halogen, a precursor or a large ligand, or was on Mo or a silicide. That check is of clean faces. Among spectators only two values were checked, water's binding among O on Ru and CO's barrier to burning among O on Rh (with 0.44 of a layer, against the measured 0.5), and the mean absolute error was 0.18 eV (20% of the mean size) in rev-vdW-DF2, 0.33 (37%) in r²SCAN+rVV10, 0.18 (21%) in optB88-vdW and 0.27 (30%) in RPBE. These are too few for a pass."], "members": [{"member": "none", "rev-vdW-DF2": 0.43, "r²SCAN+rVV10": 0.48, "optB88-vdW": 0.43, "RPBE": 0.38}, {"member": "O*, 12 in the cell, or 11.8 a nm²", "note": "Its own record lists doubts. ", "rev-vdW-DF2": 1.67, "r²SCAN+rVV10": 1.7, "optB88-vdW": 1.81, "RPBE": 1.95}], "agreement": {"margin": 0.05, "all methods but RPBE": {"on_each_member's_sign": {"agree": 2, "disagree": 0}, "on_each_pair's_order": {"agree": 1, "disagree": 0}}, "all methods": {"on_each_member's_sign": {"agree": 2, "disagree": 0}, "on_each_pair's_order": {"agree": 1, "disagree": 0}}, "r²SCAN+rVV10 against rev-vdW-DF2": {"on_each_member's_sign": {"agree": 2, "disagree": 0}, "on_each_pair's_order": {"agree": 1, "disagree": 0}, "mean_difference": 0.04, "mean_absolute_difference_as_percent_of_the_mean_size": 3.8, "mean_absolute_difference_in_changes_between_members_as_percent_of_their_mean_size": 1.6}, "optB88-vdW against rev-vdW-DF2": {"on_each_member's_sign": {"agree": 2, "disagree": 0}, "on_each_pair's_order": {"agree": 1, "disagree": 0}, "mean_difference": 0.07, "mean_absolute_difference_as_percent_of_the_mean_size": 6.7, "mean_absolute_difference_in_changes_between_members_as_percent_of_their_mean_size": 11.3}, "RPBE against rev-vdW-DF2": {"on_each_member's_sign": {"agree": 2, "disagree": 0}, "on_each_pair's_order": {"agree": 1, "disagree": 0}, "mean_difference": 0.115, "mean_absolute_difference_as_percent_of_the_mean_size": 15.7, "mean_absolute_difference_in_changes_between_members_as_percent_of_their_mean_size": 26.6}}}]}